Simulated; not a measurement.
{"formula": "Sr11In3Al4", "space_group": "Fm-3m", "property": "magnetic moments under pressure", "method": {"name": "r²SCAN, from cells of slightly less and more volume with the shape and atoms relaxed, at 0 K", "program": "dft", "known_error": "In our tests of r²SCAN on three strongly magnetic metals, the net moment's fall with pressure was within 12% of the measured one in two of them, but three times too small in YFe₂, and in 29 crystals whose d ln m/d ln V was 1 or more, another meta-GGA found no magnetic order in half, and typically differed by a factor of two in the rest."}, "caution": "The crystal's structure or ground state is in some doubt; see the notes after the results.", "values": {"log_moment_slope_with_log_volume": 1.63, "hydrostatic_bulk_modulus_GPa": 26.0}, "structure": {"cell": {"a": 17.556}, "sites": [["Sr", "4a", 0, 0, 0], ["Sr", "4b", 0.5, 0.5, 0.5], ["Sr", "32f", 0.3689, 0.3689, 0.3689], ["Sr", "48h", 0, 0.1687, 0.1687], ["In", "24e", 0.2808, 0, 0], ["Al", "32f", 0.1952, 0.1952, 0.1952]], "relaxed_in": "r²SCAN", "starting_structure": "a calculated one from the Materials Project"}, "ground_state": {"method": "r²SCAN", "program": "dft", "energy_above_hull_meV_per_atom": 4, "magnetic_order": "antiferromagnetic"}, "notes_on_the_results": {"notes": ["With 2% less and more volume (steps of 0.02 in ln V), and the shape and atoms relaxed, in the same magnetic order, the pressure changes by +0.54 and −0.50 GPa, which is a bulk modulus of 26.0 GPa.", "The integral of the spin density's size, which is 0.17 μB per atom, changes by −3.22% when squeezed and by +3.28% when stretched, so d ln m/d ln V is 1.63.", "The remaining notes are on the crystal's structure and ground state.", "DFT often gives a metal weak moments that the real one lacks, so this one's may not be real."]}, "run_times": {"this_property": ["r²SCAN relaxation in a fixed cell, 5 runs (72 atoms, 36 k-points, spin-polarised): from 2.5 min (1 step) to 5.3 min (3 steps) on 16 vCPUs (AMD EPYC), summing to 19 min."]}}